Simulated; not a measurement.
{"formula": "Fr2ZrW3O12", "space_group": "C2", "property": "point defect", "of": {"defect": "Al on Zr's site"}, "method": {"name": "r²SCAN supercell at one k-point, searched from several starting structures in PBEsol, relaxed in VASP, given its energies by single points in our DFT code, corrected for its size, and set against HSE06's band edges", "program": "VASP 6.6.1 for the supercells' structures, with our DFT code for their energies, our DFT code for the band edges and the permittivity, and pydefect 0.10.1 for the correction", "known_error": "Twenty-four acceptors' levels were 0.26 eV from measured ones on average, and mostly too deep; formation energies were 0.5 eV off for Schottky and Frenkel pairs, nearly all in halides, and a like calculation of neutral oxygen vacancies was 0.8 eV off. All those tests but the oxygen vacancies' had VASP's energies for the supercells, and not our DFT code's. The cells weren't relaxed again in our DFT code, which would usually change the energies only slightly. A capture's relaxation and emission peak are more sensitive to that."}, "notes": ["Charges from +3 to −1 were calculated, in a supercell of 72 atoms whose images lie 10.5 Å apart. There, at one mean-value k-point, away from Γ, VASP relaxed 14 defect structures with PBEsol, and then, with r²SCAN, the best at each charge that the defect held. A relaxation stops, often at its first step in the second functional, once it is predicted to gain under 4 meV more in the first or 8 meV in the second, and that gain is counted. One that runs out of steps may have up to 50 meV left. The size correction (after Kumagai and Oba) uses a static permittivity of 19 to 26 by axis.", "Only the nearest neighbours are listed, so longer bonds may be left out. In such a compound of W, HSE06's gap may be too wide as well as too narrow, and the levels' depths err with it. The edges' error also passes into the formation energies of charged states, and of those with a shallow or localised carrier.", "The remaining notes are on the crystal's structure and ground state.", "Nearly all the compounds of Fr from which the hull is built are copies of like elements' compounds, so a missing competing phase is likelier than usual.", "In a wide-gap oxide of Ti, V, Nb, Ta, Mo or W, the gap in r²SCAN is typically 0 to 15% below the measured edge of absorption, by our tests."], "values": {"host_band_gap_eV": 4.39, "stable_charges": [2, -1], "further_charges_may_be_stable": true, "transition_levels": [{"charges": "+2/-1", "above_valence_band_eV": 1.41, "below_conduction_band_eV": 2.98}], "formation_energy_with_fermi_level_at_valence_band_top_eV": {"+2": null, "+1": 0.38, "0": 2.11, "-1": 3.15}, "formation_energy_with_fermi_level_in_mid_gap_eV": 0.95, "growth_for_these_energies": {"favours_the_defect": "most", "chemical_potentials_from_elements_at_0_K_eV": {"Al": -6.62, "Zr": -9.29}, "in_equilibrium_with": ["O₂ gas at 1000 K and 1 bar", "solid Fr₆W₁₁O₃₆ (structure by analogy)", "solid Fr₂WO₄ (structure by analogy)", "solid Al₂O₃ from the Materials Project"]}, "unpaired_electrons": {"+2": 1, "-1": 0}, "capture_of_a_carrier": {"charge_before": 0, "captures": "electron", "zero_phonon_line_eV": 3.35, "relaxation_energy_eV": null, "mean_phonon_energy_meV": null, "huang_rhys_factor": null, "classical_barrier_to_nonradiative_capture_eV": null, "emission_peak_if_radiative_eV": null, "emission_width_at_300_K_eV": null}}, "structure": {"cell": {"a": 12.809, "b": 7.478, "c": 7.409, "beta": 124.93}, "sites": [["Fr", "4c", 0.1274, 0, 0.3775], ["Zr", "2a", 0, 0.5262, 0], ["W", "2b", 0, 0.4798, 0.5], ["W", "4c", 0.247, 0.735, 0.9796], ["O", "4c", 0.0617, 0.5257, 0.3288], ["O", "4c", 0.1214, 0.3238, 0.689], ["O", "4c", 0.1275, 0.6922, 0.6924], ["O", "4c", 0.1316, 0.3288, 0.0577], ["O", "4c", 0.1354, 0.718, 0.0659], ["O", "4c", 0.1901, 0.0125, 0.9399]], "relaxed_in": "r²SCAN", "starting_structure": "a guess, made by putting other elements into another crystal's structure, with its cell estimated from like compounds, by learned potentials and a fit to DFT's volumes"}, "ground_state": {"method": "r²SCAN", "program": "our DFT code", "energy_above_hull_meV_per_atom": 0, "magnetic_order": "none"}, "notes_on_the_results": {"notes": ["Aligned by the mean electrostatic potential, HSE06's valence-band top lies 0.71 eV below r²SCAN's, and its conduction-band bottom 0.38 eV above r²SCAN's, whose gap is 3.29 eV with the supercell's settings. These values leave out spin–orbit coupling, which narrows the ground state's gap by 0.05 eV. Unless it is said below, a deep level stays put while those edges move, so its depth changes by that edge's shift.", "The formation energies and levels are from single points in our DFT code with r²SCAN, at the same k-point, on the structures that VASP relaxed: the perfect cell's and the defect's at charges of +3, +2, +1, 0 and −1. The elements' energies are our DFT code's too, as the chemical potentials are. The structures, the spins, the orbitals that decide which states count and the relaxation that follows a capture are VASP's. So are r²SCAN's own gap and band edges above, and the energy by which the perfect crystal traps a carrier, which therefore compares only roughly with the energies here.", "The level (+2/−1) takes more than one electron at once (negative U), and there the charge +1 lies 0.05 eV higher and 0 lies 0.37 eV higher.", "At a charge of −1, it has 6 O at 1.95 Å, where Zr had 6 O at 2.09 Å. At a charge of +2, with one unpaired electron and 82% of the atoms' spin on two O, it has 6 O at 1.79 to 2.10 Å, where Zr had 6 O at 2.09 Å, and lies 0.4 Å off the site, and 2 O atoms have moved 0.7 to 0.9 Å off their sites, and two O have formed a bond of 1.38 Å.", "At a charge of 0 the defect can capture an electron from the conduction-band bottom, which frees 3.35 eV. The energy that the atoms then give to phonons is too sensitive to the small forces that were left on the initial structure, so it isn't given, and nor is what follows from it. Any error in HSE06's gap passes into these energies. This capture is at the level (0/−1), 1.04 eV above the valence-band top and 3.35 eV below the conduction-band bottom. That isn't among the levels above, since the state at a charge of 0 misses being stable by 0.37 eV where it comes nearest. In that state, with one unpaired electron and 56% of the atoms' spin on one O, it has 6 O at 1.91 to 1.96 Å, where Zr had 6 O at 2.09 Å. The electron is taken from its band's edge, though by this method it first traps itself in this crystal, by 0.53 eV, which would lower the zero-phonon line by as much.", "O₂ is taken as no richer than at 1000 K and 1 bar, and all else is at 0 K. With the Fermi level near enough to the valence-band top, or less than 1.24 eV below the conduction-band bottom, its energy may be below zero, and if so it would form until it had pushed the Fermi level back.", "At one or more charges, the potentials at the distant atoms, on which the correction for the supercell's size is aligned, disagree among themselves. So that correction is unusually uncertain there, and the values that it's likeliest to spoil aren't given."]}, "run_times": {"this_property": ["Our DFT code, r²SCAN single point, 7 runs: from 34 s (18 atoms, 3×3×3 k-mesh) to 8.2 min (72 atoms, 1 k-point, spin-polarised) on 4 vCPUs (Intel Xeon), summing to 35 min.", "Our DFT code, HSE06 single point with band energies (18 atoms, 16 k-points, bands at 2 k-points): 1.7 min on 16 vCPUs (Intel Xeon).", "Our DFT code, r²SCAN single point with band energies (18 atoms, 4×4×4 k-mesh, bands at 4 k-points): 93 s on 4 vCPUs (Intel Xeon).", "Our DFT code, r²SCAN DFPT Γ-point phonons, permittivity and Born charges with their ground state (18 atoms, 3×3×3 k-mesh, 4×4×4 k-mesh for the field's response in a reduced basis): 8.2 min on 16 vCPUs (AMD EPYC).", "pydefect, finite-size charge corrections, 17 runs: 2 to 3 s each on 4 vCPUs (AMD EPYC), summing to 35 s.", "Its runs, timed or not, include those on the perfect crystal, and any on an element, but not those behind its hull of competing phases."]}}